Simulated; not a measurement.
{"formula": "Ta3Ga2", "space_group": "P4/mbm", "property": "plasma frequency and Fermi velocity", "method": {"name": "r²SCAN", "program": "The DFT code and BoltzTraP2 26.3.1", "known_error": "In our tests on 28 metals, its plasma frequencies missed the measured ones by 13% in the median and were mostly too high, most of all in the magnets Fe and FeSn, at 1.7 and 2.6 times the measured."}, "notes": ["BoltzTraP2 interpolated the bands from 138 irreducible k-points. The sums over the Fermi surface are at 300 K, without spin–orbit coupling. The plasma frequency is Drude's, unscreened. All electrons are taken to have one mean free path λ, which isn't calculated. Correlations that make electrons heavier are left out."], "structure": {"cell": {"a": 6.854, "c": 3.495}, "sites": [["Ta", "2a", 0, 0, 0], ["Ta", "4h", 0.1753, 0.6753, 0.5], ["Ga", "4g", 0.3744, 0.8744, 0]], "relaxed_in": "r²SCAN", "starting_structure": "a calculated one from the Materials Project"}, "values": {"plasma_frequency_eV": 3.9, "rms_fermi_velocity_1e5_m_per_s": 5.74, "resistivity_times_mean_free_path_1e-16_ohm_m2": 19.2, "lowest_plasma_frequency_eV": 3.24, "highest_plasma_frequency_eV": 4.96, "resistivity_times_mean_free_path_along_best_axis_1e-16_ohm_m2": 11.8, "resistivity_times_mean_free_path_along_worst_axis_1e-16_ohm_m2": 28.0}, "ground_state": {"method": "r²SCAN", "program": "dft", "energy_above_hull_meV_per_atom": 0, "magnetic_order": "none"}, "notes_on_the_results": {"notes": ["The plasma frequency is 3.24 eV in the ab plane and 4.96 along c, with a root mean square of 3.90.", "The resistivity times λ is 28.0 × 10⁻¹⁶ Ω m² in the ab plane and 11.8 along c, with a harmonic mean of 19.2."]}, "run_times": {"this_property": ["r²SCAN single point with band energies (10 atoms, 252 k-points, bands at 60 k-points): 12 s on 4 vCPUs (AMD EPYC).", "r²SCAN single point with band energies, 2 runs (10 atoms, 252 k-points): 13 s (bands at 138 k-points) and 24 s (bands at 320 k-points) on 16 vCPUs (AMD EPYC).", "BoltzTraP2, band interpolation and Boltzmann transport, 2 runs (10 atoms): 3 s (9 bands, 138 irreducible k-points) and 4 s (8 bands, 60 irreducible k-points) on 4 vCPUs (Intel Xeon).", "Together these used 11 vCPU-minutes."]}}